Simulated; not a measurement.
{"series": "On β-ZrF₄(100) with one added ZrF₄ unit, a compound of Al hands one CH₃ to one Zr atom, and leaves with one of the surface's halogen atoms", "what_changes": "the ligands that stay", "about": "These values are gathered from the members' own records, and the series may have further members that aren't given here. A pair of members is compared in the methods that have both. The methods disagree on it if two put it in opposite orders, each by more than any stated margin, and it's otherwise too close to tell if one is within that margin. Signs are counted likewise. A percentage is null where the mean size is within the margin. Agreement between methods doesn't show that they're right.", "quantities": [{"quantity": "the largest rise on the whole way from the reactants to the products, any desorption included, in eV", "methods_and_checks": ["A model of a step in thermal atomic layer etching. Materials and reagents are varied systematically, so this pair needn't be a known or workable etch. A star marks what is bound to the surface. Each gas is the one written molecule, though some would condense or form dimers, as those of Al and Ga do strongly. Plane-wave PAW DFT on slabs in the DFT code, with no zero-point terms. A learned potential proposed the structures, r²SCAN+rVV10 converged them, and any other method is a single point on those. This sort missed our check against the temperatures at which chlorosilanes begin to exchange Cl for F on fluoride powders, which tests only an order. Over 14 cases, the path's highest point over the free reagent in r²SCAN+rVV10 put 16 of 22 like pairs (73%) in the measured order, where the mark was 75% and chance gives 50%. No other reagent or sort of surface was tested. Si(CH₃)₄, which doesn't react, lay above SiCl₄ on 5 of the 5 fluorides that have both values, where the mark was 5 of 6. No single step's measured barrier was found. RPBE has no dispersion term, so can put a state that dispersion binds, as it does a large adsorbed molecule, far too high. The methods' agreement is therefore also counted without it. A search with twice the effort and another seed led DFT to a highest saddle or a product over 0.1 eV lower in 8 of 28 repeated cases (by up to 1.19 eV), and to another sort of outcome in 3. On bare oxides alone, it found a lower one in 4 of 7. "], "members": [{"member": "Al(CH₃)₃", "note": "F* + Al(CH₃)₃ → CH₃* + AlF(CH₃)₂. Al goes to a terminal F of the same Zr atom. The Al–F bond is already made at the path's start, and its forming may have a barrier. In r²SCAN+rVV10 this path's own products lie 1.3 eV above the saddle. Its starting surface lies 0.1 eV above its lowest form. In r²SCAN+rVV10 it is the leaving molecule's desorption (with any later settling of the surface), after the exchange, from the most strongly bound state that was found, into which no path was calculated. Along the path alone it's 2.10 eV. ", "r²SCAN+rVV10": 2.46, "HSE06-D3(BJ)": 2.37, "rev-vdW-DF2": 2.03, "RPBE": 1.01, "ωB97M-V": 2.44}, {"member": "AlCl(CH₃)₂", "note": "F* + AlCl(CH₃)₂ → CH₃* + AlFCl(CH₃). Al goes to a terminal F of the same Zr atom. The Al–F bond is already made at the path's start, and its forming may have a barrier. In r²SCAN+rVV10 this path's own products lie 1.2 eV above the saddle. No path was converged up to one of its minima, so a higher saddle may lie there. Its starting surface lies 0.1 eV above its lowest form. In r²SCAN+rVV10 it is the leaving molecule's desorption (with any later settling of the surface), after the exchange, from the most strongly bound state that was found, into which no path was calculated. Along the path alone it's 2.27 eV. Its own record lists a doubt. ", "r²SCAN+rVV10": 2.68, "HSE06-D3(BJ)": 2.5, "rev-vdW-DF2": 2.13, "RPBE": 1.0, "ωB97M-V": 2.67}], "agreement": {"margin": 0.03, "all methods but RPBE": {"on_each_member's_sign": {"agree": 2, "disagree": 0}, "on_each_pair's_order": {"agree": 1, "disagree": 0}}, "all methods": {"on_each_member's_sign": {"agree": 2, "disagree": 0}, "on_each_pair's_order": {"agree": 0, "disagree": 0, "too_close_to_tell": 1}}, "HSE06-D3(BJ) against r²SCAN+rVV10": {"on_each_member's_sign": {"agree": 2, "disagree": 0}, "on_each_pair's_order": {"agree": 1, "disagree": 0}, "mean_difference": -0.135, "mean_absolute_difference_as_percent_of_the_mean_size": 5.3, "mean_absolute_difference_in_changes_between_members_as_percent_of_their_mean_size": 40.9}, "rev-vdW-DF2 against r²SCAN+rVV10": {"on_each_member's_sign": {"agree": 2, "disagree": 0}, "on_each_pair's_order": {"agree": 1, "disagree": 0}, "mean_difference": -0.49, "mean_absolute_difference_as_percent_of_the_mean_size": 19.1, "mean_absolute_difference_in_changes_between_members_as_percent_of_their_mean_size": 54.5}, "ωB97M-V against r²SCAN+rVV10": {"on_each_member's_sign": {"agree": 2, "disagree": 0}, "on_each_pair's_order": {"agree": 1, "disagree": 0}, "mean_difference": -0.015, "mean_absolute_difference_as_percent_of_the_mean_size": 0.6, "mean_absolute_difference_in_changes_between_members_as_percent_of_their_mean_size": 4.5}, "RPBE against r²SCAN+rVV10": {"on_each_member's_sign": {"agree": 2, "disagree": 0}, "on_each_pair's_order": {"agree": 0, "disagree": 0, "too_close_to_tell": 1}, "mean_difference": -1.56, "mean_absolute_difference_as_percent_of_the_mean_size": 60.9, "mean_absolute_difference_in_changes_between_members_as_percent_of_their_mean_size": 104.5}}}, {"quantity": "the adsorption energy, in eV", "methods_and_checks": ["A model of a step in thermal atomic layer etching. Materials and reagents are varied systematically, so this pair needn't be a known or workable etch. A star marks what is bound to the surface. Each gas is the one written molecule, though some would condense or form dimers, as those of Al and Ga do strongly. Plane-wave PAW DFT on slabs in the DFT code, with no zero-point terms. A learned potential proposed the structures, r²SCAN+rVV10 converged them, and any other method is a single point on those. This sort missed our check against the temperatures at which chlorosilanes begin to exchange Cl for F on fluoride powders, which tests only an order. Over 14 cases, the path's highest point over the free reagent in r²SCAN+rVV10 put 16 of 22 like pairs (73%) in the measured order, where the mark was 75% and chance gives 50%. No other reagent or sort of surface was tested. Si(CH₃)₄, which doesn't react, lay above SiCl₄ on 5 of the 5 fluorides that have both values, where the mark was 5 of 6. No single step's measured barrier was found. RPBE has no dispersion term, so can put a state that dispersion binds, as it does a large adsorbed molecule, far too high. The methods' agreement is therefore also counted without it. A search with twice the effort and another seed led DFT to a highest saddle or a product over 0.1 eV lower in 8 of 28 repeated cases (by up to 1.19 eV), and to another sort of outcome in 3. On bare oxides alone, it found a lower one in 4 of 7. "], "members": [{"member": "Al(CH₃)₃", "note": "F* + Al(CH₃)₃ → CH₃* + AlF(CH₃)₂. The gas is bound as an adduct, by its Al to the surface's F. Its starting surface lies 0.1 eV above its lowest form. In the adsorbed complex, from which the barrier counts, the gas is bonded to Zr25 and F143 and not to the reacting site. In r²SCAN+rVV10 0.12 eV of the barrier (28%) is its move from there to the path's start. Its bridging Al–C bond is already 17% longer than in the gas, and on the matching slab of Hf that pose makes the exchange as DFT relaxes it.", "r²SCAN+rVV10": -1.5, "HSE06-D3(BJ)": -1.41, "rev-vdW-DF2": -1.13, "RPBE": 0.07, "ωB97M-V": -1.45}, {"member": "AlCl(CH₃)₂", "note": "F* + AlCl(CH₃)₂ → CH₃* + AlFCl(CH₃). The gas is bound as an adduct, by its Al to the surface's F. Its starting surface lies 0.1 eV above its lowest form. Its own record lists a doubt.", "r²SCAN+rVV10": -1.87, "HSE06-D3(BJ)": -1.75, "rev-vdW-DF2": -1.46, "RPBE": -0.09, "ωB97M-V": -1.89}], "agreement": {"margin": 0.03, "all methods but RPBE": {"on_each_member's_sign": {"agree": 2, "disagree": 0}, "on_each_pair's_order": {"agree": 1, "disagree": 0}}, "all methods": {"on_each_member's_sign": {"agree": 1, "disagree": 1}, "on_each_pair's_order": {"agree": 1, "disagree": 0}}, "HSE06-D3(BJ) against r²SCAN+rVV10": {"on_each_member's_sign": {"agree": 2, "disagree": 0}, "on_each_pair's_order": {"agree": 1, "disagree": 0}, "mean_difference": 0.105, "mean_absolute_difference_as_percent_of_the_mean_size": 6.2, "mean_absolute_difference_in_changes_between_members_as_percent_of_their_mean_size": 8.1}, "rev-vdW-DF2 against r²SCAN+rVV10": {"on_each_member's_sign": {"agree": 2, "disagree": 0}, "on_each_pair's_order": {"agree": 1, "disagree": 0}, "mean_difference": 0.39, "mean_absolute_difference_as_percent_of_the_mean_size": 23.1, "mean_absolute_difference_in_changes_between_members_as_percent_of_their_mean_size": 10.8}, "ωB97M-V against r²SCAN+rVV10": {"on_each_member's_sign": {"agree": 2, "disagree": 0}, "on_each_pair's_order": {"agree": 1, "disagree": 0}, "mean_difference": 0.015, "mean_absolute_difference_as_percent_of_the_mean_size": 2.1, "mean_absolute_difference_in_changes_between_members_as_percent_of_their_mean_size": 18.9}, "RPBE against r²SCAN+rVV10": {"on_each_member's_sign": {"agree": 1, "disagree": 1}, "on_each_pair's_order": {"agree": 1, "disagree": 0}, "mean_difference": 1.68, "mean_absolute_difference_as_percent_of_the_mean_size": 99.4, "mean_absolute_difference_in_changes_between_members_as_percent_of_their_mean_size": 56.8}}}, {"quantity": "the reaction energy, in eV", "methods_and_checks": ["A model of a step in thermal atomic layer etching. Materials and reagents are varied systematically, so this pair needn't be a known or workable etch. A star marks what is bound to the surface. Each gas is the one written molecule, though some would condense or form dimers, as those of Al and Ga do strongly. Plane-wave PAW DFT on slabs in the DFT code, with no zero-point terms. A learned potential proposed the structures, r²SCAN+rVV10 converged them, and any other method is a single point on those. This sort missed our check against the temperatures at which chlorosilanes begin to exchange Cl for F on fluoride powders, which tests only an order. Over 14 cases, the path's highest point over the free reagent in r²SCAN+rVV10 put 16 of 22 like pairs (73%) in the measured order, where the mark was 75% and chance gives 50%. No other reagent or sort of surface was tested. Si(CH₃)₄, which doesn't react, lay above SiCl₄ on 5 of the 5 fluorides that have both values, where the mark was 5 of 6. No single step's measured barrier was found. RPBE has no dispersion term, so can put a state that dispersion binds, as it does a large adsorbed molecule, far too high. The methods' agreement is therefore also counted without it. A search with twice the effort and another seed led DFT to a highest saddle or a product over 0.1 eV lower in 8 of 28 repeated cases (by up to 1.19 eV), and to another sort of outcome in 3. On bare oxides alone, it found a lower one in 4 of 7. "], "members": [{"member": "Al(CH₃)₃", "note": "F* + Al(CH₃)₃ → CH₃* + AlF(CH₃)₂. The surfaces before and after are each in the lowest form that was found with the ligand on that atom, and not the path's own. Any moves count from a rebuilt surface, 0.06 eV below the prepared one in r²SCAN+rVV10, in which the Zr atom has 6 F as neighbours. r²SCAN+rVV10 chose those forms, and in rev-vdW-DF2, RPBE and HSE06-D3(BJ) the path's own starting surface is lower.", "r²SCAN+rVV10": 0.3, "rev-vdW-DF2": 0.14, "RPBE": -0.33, "HSE06-D3(BJ)": 0.11, "ωB97M-V": 0.34}, {"member": "AlCl(CH₃)₂", "note": "F* + AlCl(CH₃)₂ → CH₃* + AlFCl(CH₃). The surfaces before and after are each in the lowest form that was found with the ligand on that atom, and not the path's own. Any moves count from a rebuilt surface, 0.06 eV below the prepared one in r²SCAN+rVV10, in which the Zr atom has 6 F as neighbours. r²SCAN+rVV10 chose those forms, and in rev-vdW-DF2, RPBE and HSE06-D3(BJ) the path's own starting surface is lower. Its own record lists a doubt.", "r²SCAN+rVV10": 0.46, "rev-vdW-DF2": 0.3, "RPBE": -0.17, "HSE06-D3(BJ)": 0.27, "ωB97M-V": 0.5}], "agreement": {"margin": 0.03, "all methods but RPBE": {"on_each_member's_sign": {"agree": 2, "disagree": 0}, "on_each_pair's_order": {"agree": 1, "disagree": 0}}, "all methods": {"on_each_member's_sign": {"agree": 0, "disagree": 2}, "on_each_pair's_order": {"agree": 1, "disagree": 0}}, "rev-vdW-DF2 against r²SCAN+rVV10": {"on_each_member's_sign": {"agree": 2, "disagree": 0}, "on_each_pair's_order": {"agree": 1, "disagree": 0}, "mean_difference": -0.16, "mean_absolute_difference_as_percent_of_the_mean_size": 42.1, "mean_absolute_difference_in_changes_between_members_as_percent_of_their_mean_size": 0.0}, "HSE06-D3(BJ) against r²SCAN+rVV10": {"on_each_member's_sign": {"agree": 2, "disagree": 0}, "on_each_pair's_order": {"agree": 1, "disagree": 0}, "mean_difference": -0.19, "mean_absolute_difference_as_percent_of_the_mean_size": 50.0, "mean_absolute_difference_in_changes_between_members_as_percent_of_their_mean_size": 0.0}, "ωB97M-V against r²SCAN+rVV10": {"on_each_member's_sign": {"agree": 2, "disagree": 0}, "on_each_pair's_order": {"agree": 1, "disagree": 0}, "mean_difference": 0.04, "mean_absolute_difference_as_percent_of_the_mean_size": 10.5, "mean_absolute_difference_in_changes_between_members_as_percent_of_their_mean_size": 0.0}, "RPBE against r²SCAN+rVV10": {"on_each_member's_sign": {"agree": 0, "disagree": 2}, "on_each_pair's_order": {"agree": 1, "disagree": 0}, "mean_difference": -0.63, "mean_absolute_difference_as_percent_of_the_mean_size": 165.8, "mean_absolute_difference_in_changes_between_members_as_percent_of_their_mean_size": 0.0}}}]}